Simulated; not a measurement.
{"formula": "V0.75Mn0.25B2", "space_group": "P6/mmm", "property": "random alloy", "of": {"alloy": "V1-xMnxB2", "x": 0.25}, "method": {"name": "r²SCAN on a special quasirandom cell of 60 atoms, at 0 K and without the entropy of mixing", "program": "The DFT code, and icet 4.0 for the arrangement", "known_error": "We have no test on such alloys, and in our tests on eight alloys of two metals, the mixing energy missed the measured or fitted one by 17 meV per atom on average, and by 48 in Cu–Au."}, "notes": ["In our tests on metals, r²SCAN made strong magnets' moments 14% too large on average, and gave moments to many that have no magnetic order, which can also shift a mixing energy.", "The distances are means over each shared site's 12 nearest atoms."], "structure": {"cell": {"a": 2.987, "c": 3.032}, "sites": [[{"V": 0.75, "Mn": 0.25}, "1a", 0, 0, 0], ["B", "2d", "1/3", "2/3", 0.5]], "relaxed_in": "r²SCAN", "starting_structure": "one between the relaxed VB2 and MnB2, both begun in the structure of VB2, which is a measured one from the Crystallography Open Database"}, "values": {"mixing_energy_meV_per_atom": 18.1, "interaction_parameter_eV_per_shared_site": 0.289, "formation_energy_eV_per_atom": -0.646, "net_spin_moment_μB_per_atom": null, "mean_sizes_of_spin_moments_in_atomic_spheres_μB": {"Mn": 2.85, "V": 0.15}, "density_g_per_cm3": 5.21, "volume_Å3_per_atom": 7.81, "volume_above_vegards_law_percent": 0.3, "mean_nearest_neighbour_distances_Å": {"V–B": 2.3, "Mn–B": 2.3}}, "ground_state": {"method": "r²SCAN", "program": "dft", "energy_above_hull_meV_per_atom": 25}, "notes_on_the_results": {"notes": ["Among measured and predicted phases the hull is of VB2 (P6/mmm), VMnB3 (Cmcm) and MnB4 (Pnnm), and lies 7 meV per atom below the end members in this structure, from which the mixing energy is taken.", "The mixing energy takes the end members on the cell's own k-points, and would be 18.0 meV per atom with them on their usual meshes. In our tests on small cells of metals, the k-points left errors of up to 4 meV per atom in the mixing energy.", "The cell's spins were started in the antiferromagnetic order that was found for MnB2. No other start was tried, so a lower state may exist, and a real alloy's spins may be disordered. The mixing energy is taken from each end member's own lowest state, which for VB2 has no moments.", "The cell's net moment of 0.05 μB per atom doesn't count as a value, since it depends on how this one arrangement shares the atoms between the two directions of spin.", "The structure is the supercell's average, in VB2's symmetry, and the atoms lie up to 0.04 Å from its sites. A learned potential took the relaxation's first steps, and DFT finished it.", "The formation energy is relative to antiferromagnetic δ-Mn (lower in r²SCAN than its usual form), bcc V and α-rhombohedral B."]}, "run_times": {"this_property": ["r²SCAN single point, 9 runs: from 3 s (3 atoms, 8×8×8 k-mesh, spin-polarised) to 9 s (3 atoms, 4,320 k-points) on 4 vCPUs, summing to 42 s.", "r²SCAN relaxation, 2 runs (3 atoms): 6 s (1,764 k-points, 6 steps) and 13 s (22×22×22 k-mesh, 5 steps) on 4 vCPUs (Intel Xeon).", "r²SCAN single point with band energies (3 atoms, 13×13×13 k-mesh, bands at 632 k-points): 5 s on 4 vCPUs (AMD EPYC).", "The learned potential PET-OMat, first guess at the structure, which DFT may not use (3 atoms): 11 s on 4 vCPUs (AMD EPYC).", "r²SCAN single point, 12 runs: from 5 s (3 atoms, 12×12×12 k-mesh, light settings) to 27 s (6 atoms, 2,160 k-points, spin-polarised) on 4 vCPUs (Intel Xeon), summing to 2.5 min.", "r²SCAN single point (60 atoms, 216 k-points, spin-polarised): 5.7 min on 16 vCPUs (Intel Xeon).", "r²SCAN relaxation, 2 runs (spin-polarised): 12 s (6 atoms, 882 k-points, 6 steps) and 15 s (3 atoms, 1,911 k-points, 9 steps) on 4 vCPUs (Intel Xeon).", "r²SCAN relaxation, 4 runs (spin-polarised): from 8 s (6 atoms, 800 k-points, 7 steps) to 5.5 min (60 atoms, 100 k-points, 5 steps) on 16 vCPUs (Intel Xeon), summing to 6.1 min.", "r²SCAN single point with band energies, 2 runs (6 atoms, 2,048 k-points, spin-polarised): 7 s (bands at 330 k-points) and 9 s (bands at 1,046 k-points) on 16 vCPUs (Intel Xeon).", "r²SCAN single point with band energies, 2 runs (6 atoms, 2,048 k-points, spin-polarised): 13 s (bands at 38 k-points) and 13 s (bands at 40 k-points) on 4 vCPUs (Intel Xeon).", "The learned potential PET-OMat, relaxations of the shaken end members, with the choice of their supercell (60 atoms): 21 s on 4 vCPUs (AMD EPYC).", "icet and the learned potential PET-OMat, search for a special quasirandom structure, and its relaxation to start DFT from (60 atoms): 29 s on 4 vCPUs (AMD EPYC).", "Together these used 3.6 vCPU-hours.", "Its runs, timed or not, include those on its pure end members."]}}